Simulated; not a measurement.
{"material": "amorphous SiO₂/largely crystalline HfO₂ with an oxide layer of 75% Ti and 25% Tc", "family": "dipole layers between amorphous silica and largely crystalline hafnia", "design": {"dopant": "Tc", "codopant": "Ti", "share": 75}, "added_cations_1e14_per_cm2": {"Tc": 1.81, "Ti": 5.44}, "method": "Learned potentials made this structure. NEP89 quenched the two films, and PET-MAD relaxed them, and then, with every mass set to 25 u, melted the middle of the stack at 5000 K, held it at 3200 K for 4.5 ps, cooled it to 1400 K in 9 ps and then to 100 K, and relaxed it. r²SCAN at 500 eV (PAW, Γ point, dipole correction) then relaxed it for up to 12 steps, towards 0.12 eV/Å. Atoms tagged 0 stayed where the potentials put them, and those tagged 2 moved as one body. The undoped stacks' and crystalline oxides' values were calculated beforehand in the DFT code, with the same PAW files. A threshold shift is the vacuum step of a blank, which is the same stack with a layer of HfO₂, less this stack's. In trials with Tc alone, no chain of bonds joined the silica to the hafnia in 8 of 11 cells. The shift of such a cell is that of two separate faces with the oxide between them, and not of a bonded gate stack.", "check_against_measurements": "This method missed its check: for six elements, differences between mean shifts were 0.32 V off, where 0.25 was allowed and predicting no change gives 0.44. That supports a large change's direction, and not its size. The other quantities are unchecked. No measured shift was compared for Tc. Measured with Ti alone, in other stacks: about +0.25 V for 1 nm of its oxide (Maeng et al., Applied Physics Letters 96, 082905, 2010).", "limits": "There is no silicon channel, gate metal or fixed charge, and the layer was put at the interface by hand. The potentials have no explicit long-range electrostatics. PET-MAD's energies favour large dipoles more than r²SCAN's do, so it probably exaggerates differences between layers. The slab's free faces can set its gap. The melt's height is fixed by an assumed volume for each oxide, which the added thickness mostly repeats.", "note": "This is one small glass. Its step scatters from glass to glass by 0.6 to 1.2 V, depending on the layer, so only the mean of many is a prediction. A state's shares are as the DFT code divides it among the atoms, and another division would give other shares.", "zero_of_the_shifts": "The blank only adds HfO₂ to HfO₂, which should shift nothing, yet its vacuum step lies 0.26 ± 0.05 V from that of the stack with no layer, for an unknown cause. So the zero of these shifts is unsure by about that much, and those from the blank were mostly more negative than the measured ones.", "threshold_shift_of_all_cells_V": {"mean": -0.349, "standard_error": 0.079, "cells": 114, "mean_from_the_stack_with_no_layer": -0.101}, "r2SCAN": {"vacuum_step_hafnia_less_silica_eV": -0.909, "slab_gap_eV": 0.478, "highest_filled_state_shares": {"O": 0.96, "Si": 0.0, "Hf": 0.04, "Ti": 0.0, "Tc": 0.0}, "lowest_empty_state_shares": {"O": 0.44, "Si": 0.0, "Hf": 0.03, "Ti": 0.03, "Tc": 0.51}, "threshold_shift_V": -0.71, "largest_force_left_eV_per_angstrom": 0.109, "dopants": {"Tc": {"effective_coordination_number": 4.49, "oxygen_bond_angstrom": 1.774, "share_of_its_oxygens_on_Si": 0.0, "share_of_its_oxygens_on_Hf": 0.5}, "Ti": {"effective_coordination_number": 4.01, "oxygen_bond_angstrom": 1.841, "share_of_its_oxygens_on_Si": 0.29, "share_of_its_oxygens_on_Hf": 0.38}}, "Si_O_Si_bridges": 45, "oxygens_on_one_Si": 6, "O_O_bonds": 0}, "structure_from_the_learned_potentials": {"cell_angstrom": [10.5, 10.5, 30.0], "elements": "O O O O O O Si Si O Si Si O Si Si O O O Si O O O O O Si O Si O O O O O O Si O O Si Si Si O Si O O O O Si O O O Si O O Si Si Si O Si O O O Si O Si O O O Si O O O Si O O O Hf O Hf O O Hf O O O O O Hf Hf O O O O O O Hf O Hf O O O O Hf O O O O O O Hf Hf Hf Hf O O Hf O O O Hf Hf O O O Hf O O O Hf Hf Hf O Hf O O O Hf Hf O O Hf O O O O O Hf O O O Ti Tc O O Tc O O O O Ti Ti O O O Ti O O O O Ti O O O Ti", "tags": "010010110101110000001111100001100101110110010101000011100010001111111111211221122212122212112112111122211112121122222122212122222121121112112111111111111111111111111111111", "positions_angstrom": [[6.141, 8.973, 7.455], [0.129, 3.559, 11.833], [9.391, 1.949, 9.214], [10.166, 5.298, 6.408], [0.993, 7.731, 9.968], [6.963, 2.756, 8.567], [8.349, 3.187, 9.287], [2.093, 9.359, 12.625], [1.742, 6.793, 5.636], [4.418, 8.634, 10.57], [8.683, 5.002, 7.015], [8.998, 0.35, 11.318], [9.036, 3.551, 12.133], [4.07, 8.296, 14.624], [5.403, 3.307, 6.609], [3.148, 7.397, 7.813], [1.824, 9.548, 8.138], [3.17, 6.574, 6.409], [3.683, 3.306, 8.587], [4.172, 9.455, 9.204], [5.746, 9.253, 11.255], [8.082, 3.418, 10.836], [9.189, 7.177, 11.071], [3.459, 3.56, 10.201], [4.584, 7.067, 10.284], [0.199, 6.823, 6.159], [8.494, 9.266, 6.731], [4.538, 7.1, 5.68], [6.724, 8.22, 5.159], [3.326, 2.287, 11.2], [4.588, 0.617, 12.706], [7.877, 6.436, 6.793], [0.592, 8.653, 8.725], [2.053, 4.385, 10.262], [10.077, 9.801, 9.208], [9.039, 0.41, 9.704], [0.263, 7.438, 11.368], [5.703, 9.963, 12.716], [7.638, 0.006, 8.969], [8.06, 6.383, 11.952], [5.552, 6.125, 17.233], [3.407, 5.007, 6.66], [8.854, 4.558, 8.588], [0.832, 6.084, 11.995], [5.357, 8.448, 6.098], [7.959, 7.284, 13.296], [4.016, 9.436, 6.44], [1.944, 0.458, 12.423], [8.147, 7.855, 5.949], [7.968, 3.675, 6.329], [6.979, 1.038, 6.621], [7.304, 10.127, 7.442], [3.224, 1.46, 12.604], [5.442, 5.727, 10.107], [7.083, 0.163, 13.075], [4.506, 4.257, 7.576], [0.11, 7.644, 7.561], [5.345, 5.358, 8.489], [5.343, 8.802, 13.768], [3.329, 9.028, 7.888], [9.567, 7.525, 5.181], [6.842, 2.643, 6.957], [8.609, 5.009, 12.679], [9.417, 10.491, 14.062], [3.134, 8.774, 11.534], [8.586, 0.682, 12.858], [4.711, 4.446, 10.778], [2.756, 9.112, 14.079], [6.844, 6.035, 10.909], [1.37, 4.602, 11.715], [0.651, 8.63, 12.406], [2.583, 4.427, 12.753], [10.267, 3.58, 24.839], [4.624, 1.07, 18.55], [7.926, 2.877, 15.727], [10.265, 10.271, 23.313], [5.015, 9.153, 23.026], [8.295, 5.451, 15.68], [6.491, 5.54, 19.229], [5.014, 6.431, 22.827], [5.016, 3.901, 23.017], [6.763, 3.582, 24.836], [1.058, 2.811, 19.936], [8.515, 9.156, 23.021], [4.82, 8.88, 20.662], [6.765, 5.02, 23.307], [10.268, 6.387, 24.779], [10.263, 1.138, 24.79], [8.278, 8.324, 15.864], [1.514, 9.151, 23.022], [1.418, 5.341, 19.059], [10.273, 5.221, 21.143], [1.514, 7.679, 24.41], [3.265, 10.287, 21.221], [2.9, 3.912, 19.486], [8.516, 3.906, 23.024], [3.138, 0.924, 16.995], [3.168, 7.775, 20.584], [9.528, 2.805, 17.553], [7.604, 1.98, 17.841], [5.023, 1.18, 22.829], [8.515, 6.433, 22.824], [3.262, 8.827, 24.841], [6.628, 10.098, 21.237], [2.987, 4.98, 21.166], [3.271, 3.38, 17.424], [5.195, 4.047, 16.978], [1.515, 2.432, 24.415], [8.8, 6.732, 20.818], [5.014, 7.68, 24.413], [2.88, 6.807, 17.476], [7.596, 0.473, 16.454], [10.267, 5.018, 23.307], [3.266, 6.384, 24.783], [1.52, 6.428, 22.825], [10.263, 8.828, 24.838], [3.265, 10.265, 23.312], [9.905, 9.262, 19.276], [6.764, 6.388, 24.782], [6.765, 8.829, 24.839], [8.516, 1.186, 22.83], [1.678, 0.996, 20.689], [1.517, 3.899, 23.021], [0.084, 7.858, 20.747], [3.266, 3.578, 24.838], [3.266, 5.017, 23.308], [8.514, 7.683, 24.409], [5.017, 2.434, 24.412], [3.268, 1.136, 24.782], [8.046, 1.039, 20.691], [1.511, 1.179, 22.832], [6.974, 5.542, 21.146], [8.604, 5.654, 19.141], [6.765, 10.271, 23.314], [10.012, 4.106, 19.293], [10.241, 0.116, 21.037], [4.488, 8.568, 16.161], [8.516, 2.433, 24.416], [5.528, 7.353, 19.438], [8.611, 2.85, 20.03], [6.77, 1.138, 24.79], [3.394, 1.946, 19.848], [7.053, 4.011, 17.857], [1.673, 6.58, 20.74], [1.425, 10.406, 18.905], [1.007, 1.456, 15.938], [4.604, 9.604, 18.784], [3.332, 4.977, 14.311], [9.239, 3.958, 16.022], [3.717, 6.737, 14.357], [8.673, 2.292, 13.059], [1.493, 0.037, 17.041], [10.139, 10.08, 17.141], [4.843, 4.373, 19.122], [0.26, 7.717, 18.128], [10.328, 4.942, 17.266], [2.528, 2.556, 15.789], [8.864, 10.046, 15.776], [3.059, 2.152, 14.082], [8.28, 8.323, 19.765], [2.083, 4.336, 15.472], [1.007, 6.521, 17.148], [10.27, 3.706, 14.747], [5.598, 2.037, 17.081], [4.766, 4.165, 15.027], [6.392, 1.502, 19.446], [8.926, 7.012, 14.894], [8.676, 0.406, 18.956], [0.163, 6.888, 15.442], [1.894, 9.084, 16.389], [4.497, 7.555, 17.693]]}, "structure_after_r2SCAN": {"cell_angstrom": [10.5, 10.5, 30.0], "elements": "O O O O O O Si Si O Si Si O Si Si O O O Si O O O O O Si O Si O O O O O O Si O O Si Si Si O Si O O O O Si O O O Si O O Si Si Si O Si O O O Si O Si O O O Si O O O Si O O O Hf O Hf O O Hf O O O O O Hf Hf O O O O O O Hf O Hf O O O O Hf O O O O O O Hf Hf Hf Hf O O Hf O O O Hf Hf O O O Hf O O O Hf Hf Hf O Hf O O O Hf Hf O O Hf O O O O O Hf O O O Ti Tc O O Tc O O O O Ti Ti O O O Ti O O O O Ti O O O Ti", "tags": "010010110101110000001111100001100101110110010101000011100010001111111111211221122212122212112112111122211112121122222122212122222121121112112111111111111111111111111111111", "positions_angstrom": [[6.141, 8.973, 7.455], [0.082, 3.614, 11.862], [9.391, 1.949, 9.214], [10.166, 5.298, 6.408], [0.929, 7.714, 9.972], [6.963, 2.756, 8.567], [8.347, 3.189, 9.285], [1.898, 9.424, 12.57], [1.742, 6.793, 5.636], [4.298, 8.665, 10.613], [8.683, 5.002, 7.015], [8.876, 0.357, 11.316], [8.982, 3.613, 12.14], [3.776, 8.495, 14.688], [5.403, 3.307, 6.609], [3.148, 7.397, 7.813], [1.824, 9.548, 8.138], [3.17, 6.574, 6.409], [3.683, 3.306, 8.587], [4.172, 9.455, 9.204], [5.525, 9.352, 11.404], [8.062, 3.444, 10.825], [9.066, 7.228, 11.072], [3.355, 3.607, 10.17], [4.522, 7.103, 10.324], [0.199, 6.823, 6.159], [8.494, 9.266, 6.731], [4.538, 7.1, 5.68], [6.724, 8.22, 5.159], [3.118, 2.36, 11.176], [4.294, 0.779, 12.812], [7.877, 6.436, 6.793], [0.592, 8.653, 8.725], [1.955, 4.463, 10.186], [10.077, 9.801, 9.208], [9.031, 0.411, 9.704], [0.14, 7.47, 11.35], [5.437, 10.152, 12.811], [7.638, 0.006, 8.969], [7.929, 6.416, 11.913], [4.72, 6.16, 17.312], [3.407, 5.007, 6.66], [8.854, 4.558, 8.588], [0.721, 6.13, 11.993], [5.357, 8.448, 6.098], [7.627, 7.325, 13.22], [4.016, 9.436, 6.44], [1.707, 0.492, 12.244], [8.147, 7.855, 5.949], [7.968, 3.675, 6.329], [6.979, 1.038, 6.621], [7.304, 10.127, 7.442], [2.902, 1.552, 12.579], [5.352, 5.748, 10.096], [6.824, 0.413, 13.022], [4.506, 4.257, 7.576], [0.11, 7.644, 7.561], [5.345, 5.358, 8.489], [5.118, 9.077, 13.978], [3.329, 9.028, 7.888], [9.567, 7.525, 5.181], [6.842, 2.643, 6.957], [8.524, 5.076, 12.661], [9.065, 10.476, 14.062], [2.976, 8.788, 11.538], [8.386, 0.754, 12.812], [4.598, 4.482, 10.766], [2.482, 9.282, 14.073], [6.77, 6.02, 10.851], [1.293, 4.676, 11.65], [0.472, 8.675, 12.377], [2.544, 4.545, 12.66], [9.4, 3.606, 24.898], [3.863, 1.111, 18.649], [7.147, 3.004, 15.68], [9.398, 10.296, 23.372], [4.149, 9.178, 23.085], [7.54, 5.611, 15.674], [5.664, 5.585, 19.303], [4.148, 6.456, 22.886], [4.149, 3.926, 23.076], [5.896, 3.607, 24.895], [0.242, 2.895, 19.957], [7.648, 9.182, 23.08], [3.978, 8.924, 20.763], [5.898, 5.045, 23.366], [9.401, 6.412, 24.838], [9.396, 1.163, 24.849], [7.694, 8.442, 15.855], [0.648, 9.176, 23.081], [0.642, 5.472, 19.076], [9.434, 5.263, 21.187], [0.648, 7.704, 24.47], [2.393, 10.354, 21.255], [2.078, 3.987, 19.49], [7.649, 3.931, 23.084], [2.407, 1.003, 17.007], [2.347, 7.8, 20.733], [8.711, 2.871, 17.586], [6.825, 1.994, 17.847], [4.156, 1.205, 22.888], [7.648, 6.459, 22.883], [2.395, 8.852, 24.9], [5.784, 10.136, 21.281], [2.125, 4.98, 21.202], [2.444, 3.54, 17.363], [4.44, 4.078, 17.05], [0.648, 2.457, 24.474], [7.969, 6.764, 20.897], [4.148, 7.706, 24.472], [2.098, 7.002, 17.501], [6.903, 0.613, 16.336], [9.401, 5.043, 23.366], [2.399, 6.41, 24.842], [0.653, 6.454, 22.884], [9.397, 8.854, 24.897], [2.398, 10.291, 23.372], [9.072, 9.266, 19.333], [5.898, 6.413, 24.841], [5.899, 8.855, 24.898], [7.65, 1.211, 22.889], [0.848, 1.092, 20.765], [0.65, 3.924, 23.08], [-0.744, 7.897, 20.768], [2.4, 3.604, 24.897], [2.399, 5.042, 23.367], [7.648, 7.709, 24.468], [4.15, 2.459, 24.471], [2.401, 1.162, 24.841], [7.263, 1.036, 20.73], [0.644, 1.204, 22.891], [6.121, 5.578, 21.202], [7.765, 5.706, 19.217], [5.899, 10.297, 23.373], [9.165, 4.153, 19.342], [9.412, 0.163, 21.045], [3.961, 8.717, 16.277], [7.649, 2.458, 24.475], [4.7, 7.408, 19.51], [7.814, 2.845, 20.067], [5.903, 1.164, 24.849], [2.555, 2.008, 19.841], [6.289, 4.05, 17.902], [0.849, 6.616, 20.83], [0.677, 10.53, 18.887], [0.365, 1.682, 15.971], [3.757, 9.658, 18.879], [2.92, 5.21, 14.288], [8.422, 4.082, 16.093], [3.505, 6.932, 14.347], [8.614, 2.342, 13.05], [0.784, 0.217, 17.079], [9.458, 10.394, 17.01], [4.047, 4.36, 19.178], [-0.556, 7.879, 18.094], [9.522, 5.035, 17.358], [1.844, 2.789, 15.659], [8.178, 10.172, 15.667], [2.471, 2.208, 14.023], [7.453, 8.366, 19.82], [1.48, 4.525, 15.214], [0.262, 6.6, 17.254], [9.554, 3.873, 14.902], [4.807, 2.062, 17.141], [4.146, 4.198, 15.087], [5.621, 1.511, 19.479], [8.363, 7.092, 14.917], [7.873, 0.405, 18.934], [-0.434, 6.912, 15.492], [1.181, 9.275, 16.369], [3.765, 7.656, 17.765]]}, "run_times": ["melt and quench of 2 cells with the learned potential PET-MAD, 64 runs (171 atoms): 2,274 to 5,690 s each on 4 vCPUs (AMD EPYC, Intel Xeon).", "r²SCAN relaxation, 128 runs (171 atoms): 137 to 883 s each on 16 vCPUs (AMD EPYC, Intel Xeon).", "HSE06 single point, 3 runs (171 atoms): 1,009 to 1,162 s each on 16 vCPUs (AMD EPYC)."]}